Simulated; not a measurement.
{"formula": "BaLa2MnS5", "space_group": "I4/mcm", "property": "phonon spectrum", "method": {"name": "harmonic phonons by finite displacements in r²SCAN", "program": "The DFT code for the forces and phonopy 4.13 for the interpolation, with our own scripts for the force constants and sums", "known_error": "In our tests of r²SCAN on magnetic insulators, mostly with a U, the highest optical frequency at Γ, without any longitudinal shift, was typically 1% from the measured one and at worst 35% (17 crystals), and the entropy, which lacks the spins' part, up to 22% too low (4)."}, "notes": ["The force constants are from frozen waves at 4 distinct wavevectors, on a superlattice that is at least 16 Å across.", "The LO–TO splitting is from Born charges and ε∞ found by perturbation theory with PBEsol+U, on the crystal as relaxed in PBEsol+U, with a U of 3.9 eV on Mn, so the longitudinal modes and the highest frequency are less sure than the rest.", "The optical frequencies at Γ are without the shift of the longitudinal modes.", "The sums over the modes are given whether or not the crystal survives to each temperature, and leave out anharmonicity, thermal expansion and the spins' part.", "An instability between the calculated wavevectors could be missed, as could a weak one to a uniform strain.", "The Debye temperature is that of a Debye spectrum with the same mean frequency, and can lie far from the usual one, which rests on the sound waves.", "The dispersion's lines are in the reciprocal axes of the conventional cell, and run from Γ up to the wave that doubles the primitive cell. A point with * is interpolated, which is least sure for the lowest branches, and can make a real mode imaginary. At ζ = 0 the longitudinal modes have their shift for that direction.", "Wavevectors q are in the reciprocal axes of the conventional cell.", "The remaining notes are on the crystal's structure and ground state.", "r²SCAN can choose the wrong magnetic order, or give one to a crystal that really has none."], "caution": "The crystal's structure or ground state is in some doubt; see the notes after the results.", "structure": {"cell": {"a": 8.023, "c": 13.817}, "sites": [["Ba", "4a", 0, 0, 0.25], ["La", "8h", 0.1627, 0.6627, 0], ["Mn", "4b", 0, 0.5, 0.25], ["S", "4c", 0, 0, 0], ["S", "16l", 0.1514, 0.6514, 0.3646]], "relaxed_in": "r²SCAN", "starting_structure": "a measured one from the Crystallography Open Database"}, "values": {"has_imaginary_modes": false, "highest_frequency_cm-1": 396, "optical_frequencies_at_gamma_cm-1": [58, 64, 64, 70, 72, 73, 73, 74, 74, 89, 91, 99, 99, 117, 119, 119, 119, 124, 125, 125, 126, 126, 127, 138, 146, 147, 147, 153, 155, 156, 158, 158, 175, 175, 189, 197, 205, 205, 207, 209, 213, 241, 241, 331, 331, 353, 355, 355, 361, 363, 375], "highest_longitudinal_frequency_at_gamma_cm-1": 395, "frequencies_at_zone_boundary_cm-1": {"q = (0, 0, 1)": [46, 46, 60, 61, 61, 64, 69, 69, 72, 77, 84, 84, 87, 94, 99, 99, 101, 101, 117, 118, 118, 122, 131, 131, 131, 136, 144, 144, 154, 154, 155, 158, 162, 174, 177, 182, 182, 184, 187, 191, 192, 205, 205, 222, 243, 243, 331, 331, 355, 355, 359, 366, 371, 396], "q = (1/2, 0, 1/2)": [49, 49, 57, 57, 66, 66, 74, 74, 78, 78, 83, 83, 90, 90, 95, 95, 109, 109, 116, 116, 116, 116, 122, 122, 138, 138, 140, 140, 148, 148, 156, 156, 168, 168, 178, 178, 181, 181, 194, 194, 204, 204, 230, 230, 238, 238, 331, 331, 354, 354, 367, 367, 374, 374], "q = (1/2, 1/2, 0)": [55, 57, 59, 59, 62, 67, 68, 69, 74, 75, 78, 79, 81, 96, 104, 105, 107, 110, 114, 115, 115, 118, 123, 123, 132, 136, 140, 146, 147, 149, 158, 161, 166, 170, 175, 177, 178, 185, 186, 194, 202, 211, 222, 222, 238, 255, 330, 330, 355, 355, 357, 362, 366, 386]}, "dispersion_cm-1": {"(ζ, 0, 0)": {"ζ = 0": [0, 0, 0, 58, 64, 64, 70, 72, 73, 73, 74, 74, 89, 91, 99, 100, 117, 119, 119, 119, 124, 125, 125, 126, 127, 138, 146, 147, 147, 153, 155, 156, 158, 158, 175, 175, 177, 189, 197, 205, 207, 209, 213, 239, 241, 244, 331, 331, 353, 355, 361, 363, 373, 375], "ζ = 1/2*": [44, 50, 58, 61, 65, 69, 71, 73, 78, 79, 82, 85, 89, 90, 96, 98, 99, 111, 112, 115, 118, 119, 120, 129, 136, 138, 140, 140, 148, 150, 153, 164, 165, 165, 176, 181, 183, 185, 188, 196, 198, 210, 228, 231, 232, 245, 330, 331, 358, 358, 359, 361, 371, 380], "ζ = 1": [46, 46, 60, 61, 61, 64, 69, 69, 72, 77, 84, 84, 87, 94, 99, 99, 101, 101, 117, 118, 118, 122, 131, 131, 131, 136, 144, 144, 154, 154, 155, 158, 162, 174, 177, 182, 182, 184, 187, 191, 192, 205, 205, 222, 243, 243, 331, 331, 355, 355, 359, 366, 371, 396]}, "(ζ, ζ, 0)": {"ζ = 0": [0, 0, 0, 58, 64, 64, 70, 72, 73, 73, 74, 74, 89, 91, 99, 100, 117, 119, 119, 119, 124, 125, 125, 126, 127, 138, 146, 147, 147, 153, 155, 156, 158, 158, 175, 175, 177, 189, 197, 205, 207, 209, 213, 239, 241, 244, 331, 331, 353, 355, 361, 363, 373, 375], "ζ = 1/4*": [34, 35, 59, 60, 62, 64, 68, 71, 71, 76, 82, 87, 90, 93, 93, 101, 105, 110, 115, 118, 121, 122, 123, 125, 128, 132, 133, 146, 147, 149, 156, 165, 168, 168, 173, 175, 179, 192, 192, 200, 205, 206, 215, 233, 240, 251, 331, 331, 355, 356, 359, 362, 368, 382], "ζ = 1/2": [55, 57, 59, 59, 62, 67, 68, 69, 74, 75, 78, 79, 81, 96, 104, 105, 107, 110, 114, 115, 115, 118, 123, 123, 132, 136, 140, 146, 147, 149, 158, 161, 166, 170, 175, 177, 178, 185, 186, 194, 202, 211, 222, 222, 238, 255, 330, 330, 355, 355, 357, 362, 366, 386]}, "(0, 0, ζ)": {"ζ = 0": [0, 0, 0, 58, 64, 64, 72, 73, 73, 74, 74, 82, 89, 91, 99, 99, 117, 119, 119, 119, 124, 125, 125, 126, 126, 127, 142, 146, 147, 147, 153, 156, 158, 158, 175, 175, 189, 194, 205, 205, 207, 209, 212, 213, 241, 241, 331, 331, 353, 355, 355, 361, 375, 395], "ζ = 1/2*": [29, 29, 53, 59, 67, 67, 68, 68, 72, 77, 79, 79, 85, 88, 99, 99, 108, 108, 122, 122, 122, 122, 122, 130, 130, 137, 143, 149, 149, 149, 152, 152, 162, 164, 179, 179, 182, 186, 198, 203, 204, 205, 205, 219, 242, 242, 331, 331, 355, 355, 356, 364, 373, 395], "ζ = 1": [46, 46, 60, 61, 61, 64, 69, 69, 72, 77, 84, 84, 87, 94, 99, 99, 101, 101, 117, 118, 118, 122, 131, 131, 131, 136, 144, 144, 154, 154, 155, 158, 162, 174, 177, 182, 182, 184, 187, 191, 192, 205, 205, 222, 243, 243, 331, 331, 355, 355, 359, 366, 371, 396]}}, "density_of_states": {"bin_width_cm-1": 20, "percent_of_modes": [0, 1, 5, 13, 9, 11, 10, 10, 8, 8, 5, 4, 2, 0, 0, 0, 4, 5, 5, 1]}, "mean_frequency_cm-1": 165, "mean_frequency_by_element_cm-1": {"Ba": 69, "La": 107, "Mn": 186, "S": 203}, "debye_temperature_of_the_mean_frequency_K": 316, "widest_gap_cm-1": 75, "branch_groups": [{"branches": 46, "range_cm-1": [0, 255], "kinetic_energy_percent": {"S": 51, "La": 26, "Ba": 13, "Mn": 10}}, {"branches": 2, "range_cm-1": [330, 331], "kinetic_energy_percent": {"S": 80, "Mn": 19}}, {"branches": 6, "range_cm-1": [353, 396], "kinetic_energy_percent": {"S": 85, "Mn": 13}}], "zero_point_energy_meV_per_atom": 30.6, "vibrational_free_energy_meV_per_atom": {"50 K": 30, "100 K": 25, "200 K": 4, "298 K": -27, "600 K": -167, "1000 K": -413}, "vibrational_entropy_J_per_K_mol_atoms": {"50 K": 4.5, "100 K": 13.1, "200 K": 26.4, "298 K": 35.5, "600 K": 52.3, "1000 K": 64.9}, "isochoric_heat_capacity_J_per_K_mol_atoms": {"50 K": 8.5, "100 K": 16.3, "200 K": 21.7, "298 K": 23.3, "600 K": 24.5, "1000 K": 24.8}, "isochoric_specific_heat_at_298_K_J_per_g_K": 0.333, "mean_on_site_force_constant_N_per_m": {"Ba": 43, "La": 112, "Mn": 139, "S": 94}, "rms_displacement_along_one_axis_at_298_K_Å": {"Ba": 0.116, "La": 0.089, "Mn": 0.095, "S": 0.108}, "rms_displacement_along_one_axis_at_0_K_Å": {"Ba": 0.044, "La": 0.037, "Mn": 0.046, "S": 0.057}, "rms_displacement_by_axis_at_298_K_Å": {"Ba": {"c": 0.122, "perpendicular to c": 0.113}, "La": {"c": 0.095, "perpendicular to c": 0.087}, "Mn": {"c": 0.08, "perpendicular to c": 0.101}, "S": {"c": 0.107, "perpendicular to c": 0.109}}}, "ground_state": {"method": "r²SCAN", "program": "dft", "energy_above_hull_meV_per_atom": 0, "magnetic_order": "antiferromagnetic"}, "notes_on_the_results": {"notes": ["The zone's boundary is listed only where a wave doubles the cell. The softest mode there has 62% of its kinetic energy on La and 21% on S, and moves the atoms mostly perpendicular to c. La moves furthest.", "The forces are those of its calculated antiferromagnetic order at 0 K.", "The remaining notes are on the crystal's structure and ground state.", "Without a U, the gap in r²SCAN of a compound with moments on an open d shell can be several times too narrow."]}, "run_times": {"this_property": ["r²SCAN single point (18 atoms, 4×4×4 k-mesh, spin-polarised): 56 s on 4 vCPUs (AMD EPYC).", "r²SCAN single point, 41 runs (spin-polarised): from 31 s (18 atoms, 4×4×4 k-mesh) to 2.2 min (36 atoms, 32 k-points) on 16 vCPUs (AMD EPYC), summing to 52 min.", "PBEsol+U single point, 2 runs (18 atoms, spin-polarised): 24 s (3×3×3 k-mesh) and 42 s (5×5×5 k-mesh) on 4 vCPUs (AMD EPYC).", "PBEsol+U relaxation (18 atoms, 3×3×3 k-mesh, spin-polarised, 6 steps): 34 s on 4 vCPUs (AMD EPYC).", "PBEsol+U single point with band energies, 3 runs (18 atoms, 5×5×5 k-mesh, spin-polarised): from 23 s (bands at 13 k-points) to 31 s (bands at 41 k-points) on 16 vCPUs (AMD EPYC), summing to 84 s.", "PBEsol+U DFPT permittivity and Born charges with their ground state (18 atoms, 75 k-points, 144-point k-mesh for the field's response in a reduced basis, spin-polarised): 8.2 min on 16 vCPUs (AMD EPYC).", "phonopy, phonon spectrum and thermal properties from given force constants (18 atoms): 4 s on 4 vCPUs (AMD EPYC).", "phonopy, phonon density of states from given force constants (18 atoms): 3 s on 4 vCPUs (AMD EPYC).", "phonopy, phonon dispersion from given force constants (18 atoms): 2 s on 4 vCPUs (AMD EPYC).", "Together these used 17 vCPU-hours."]}}